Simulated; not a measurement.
{"formula": "Cu2MnAl", "space_group": "Fm-3m", "property": "relaxed structure and ground state", "method": {"name": "AM05", "program": "VASP 6.6.1", "in_general": "The crystal is relaxed with density functional theory in VASP, a plane-wave PAW code, using AM05, a GGA functional, with spin. DFT starts from a learned potential's guess (PET-MAD or PET-OMat) where that lies near the starting structure, and from the starting structure too where the guess goes far. A few collinear magnetic orders are tried wherever a moment survives, and the relaxation keeps the starting symmetry unless such an order lowers it. All this is at 0 K, for perfectly ordered crystals, without zero-point energy, spin–orbit coupling, a Hubbard U or long-range dispersion forces. VASP gives the energies, forces and stresses, and our own optimiser moves the atoms and the cell, with the stress corrected for the finite cutoff."}, "structure": {"cell": {"a": 5.844}, "sites": [["Cu", "8c", 0.25, 0.25, 0.25], ["Mn", "4a", 0, 0, 0], ["Al", "4b", 0.5, 0.5, 0.5]], "relaxed_in": "AM05", "starting_structure": "a measured one from the Crystallography Open Database", "before_relaxation": {"space_group": "Fm-3m", "cell": {"a": 5.95}, "sites": [["Cu", "8c", 0.25, 0.25, 0.25], ["Mn", "4a", 0, 0, 0], ["Al", "4b", 0.5, 0.5, 0.5]]}}, "values": {"volume_Å3_per_atom": 12.47, "density_g_per_cm3": 6.96, "formation_energy_eV_per_atom": -0.096, "band_gap_eV": 0.0, "magnetic_order": "ferromagnetic", "net_spin_moment_μB_per_formula_unit": 3.43, "largest_atomic_spin_moment_μB": 3.23}, "measured": ["Measured at an unlisted temperature: a = 5.950 Å (Wyckoff, The Structure of Crystals, second edition, 1931; COD 5910083). Cells that old were often given in kX units, and so may be 0.2% too short. The relaxed volume is 5.2% smaller."], "notes_on_the_results": {"notes": ["Relaxed Cu₂MnAl: space group Fm-3m, 4 atoms in the primitive cell, 12.47 Å³ per atom, 6.96 g/cm³", "Neighbours: Cu has 4 Mn at 2.53 Å, 4 Al at 2.53 Å and 6 Cu at 2.92 Å. Mn has 8 Cu at 2.53 Å and 6 Al at 2.92 Å. Al has 8 Cu at 2.53 Å and 6 Mn at 2.92 Å.", "Formation energy: −0.096 eV per atom, from fcc Cu (space group Fm-3m), fcc Mn (space group Fm-3m, not its usual form) and fcc Al (space group Fm-3m).", "Magnetism: ferromagnetic, with a net moment of 3.43 μB per formula unit (μ₀M = 0.801 T). The moments within atomic spheres, whose radii are about 0.4 of each atom's shortest bond and so grow with it, are Cu 0.06, Mn 3.23, Al −0.05 μB.", "This is the lowest state found from five collinear starts. On the structure relaxed from parallel spins, rougher runs with fewer k-points give the states these energies in meV per Mn, by the share of Mn–Mn pairs that are opposed: parallel, 0; 1/3 at 4.13 Å and 1/3 at 5.84 Å, +62; 2/3 at 4.13 Å and none at 5.84 Å, +139; half at 4.13 Å and all at 5.84 Å, +203. With each relaxed and with the full k-points, the best other state of short period lies 120 meV per Mn higher. An order that turns over less often, as with two layers up and two down, or unevenly, as with one spin in four, lies closer to parallel spins, at +60 meV per Mn with the full k-points, but isn't counted as the best other state. The list leaves out further states, from +222 up.", "Band gap (AM05): none, so it is a metal. The density of states at the Fermi level, averaged over about 0.1 eV, is 0.33 per eV per atom. Its spin polarisation is 1%, in favour of the majority spin."]}, "run_times": {"this_calculation": ["VASP, AM05 single point, 5 runs (spin-polarised): from 12 s (4 atoms, 5×5×5 k-mesh, light settings) to 75 s (8 atoms, 490 k-points) on 16 vCPUs (Intel Xeon), summing to 3.1 min.", "VASP, AM05 single point, 3 runs (16 atoms, spin-polarised): from 80 s (128 k-points, light settings) to 3.2 min (256 k-points) on 32 vCPUs, summing to 6.1 min.", "The learned potential PET-OMat, finite-difference Hessian to precondition DFT's relaxation, 5 runs: from 9 s to 15 s (both of those: 4 atoms) on 4 vCPUs (Intel Xeon), summing to 55 s.", "VASP, AM05 relaxation, 3 runs (spin-polarised): from 61 s (4 atoms, 7×7×7 k-mesh, 3 steps) to 2.8 min (8 atoms, 245 k-points, 4 steps) on 16 vCPUs, summing to 5.4 min.", "VASP, AM05 relaxation, 2 runs (16 atoms, spin-polarised): 6.5 min (100 k-points, 4 steps) and 7.5 min (256 k-points, 3 steps) on 32 vCPUs (AMD EPYC).", "VASP, AM05 single point with band energies (4 atoms, 13×13×13 k-mesh, bands at 96 k-points, spin-polarised): 90 s on 16 vCPUs (AMD EPYC).", "Together these used 13 vCPU-hours."]}}